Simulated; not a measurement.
{"formula": "LaGaO3", "space_group": "I4/mcm", "property": "infrared spectrum", "method": {"name": "r²SCAN, from the harmonic vibrations at Γ and the Born charges", "program": "dft", "known_error": "In our tests of r²SCAN on 200 measured infrared and Raman lines of 41 crystals, half of the frequencies were within 1.6% and nine in ten within 7%, soft ones worst, but no intensity was compared with a measurement."}, "notes": ["Only a few kinds of bond are examined in naming a mode's motion, so it may also stretch others.", "The lines are at their harmonic, transverse frequencies, and a negative one is imaginary. Stability away from Γ wasn't calculated. Intensities are areas, averaged over directions and for a mole of the formula as it's written. A relative one has the largest as 100, and is null where symmetry forbids the line. Brackets give the direction of the field that is absorbed. Only the main shares of the kinetic energy are given.", "The remaining notes are on the crystal's structure and ground state.", "The gap in r²SCAN is typically 20 to 30% too narrow, by our tests."], "caution": "Some of these results are doubtful; see the notes after them.", "values": {"infrared_active_lines": 8, "strongest_line_cm-1": null, "as_calculated_for_the_unstable_structure": {"strongest_line_cm-1": 290, "its_intensity_km_per_mol": 1122, "total_intensity_km_per_mol": 4447, "highest_polar_longitudinal_frequency_cm-1": 681, "lines": [{"frequency_cm-1": -94, "symmetry": "Eg", "relative_intensity": null, "raman_active": true, "kinetic_energy": "O 93%"}, {"frequency_cm-1": 139, "symmetry": "Eu (⊥ c)", "relative_intensity": 69, "raman_active": false, "kinetic_energy": "La 43%, O 34%, Ga 22%"}, {"frequency_cm-1": 140, "symmetry": "Eg", "relative_intensity": null, "raman_active": true, "kinetic_energy": "La 93%"}, {"frequency_cm-1": 149, "symmetry": "B2g", "relative_intensity": null, "raman_active": true, "kinetic_energy": "La 100%"}, {"frequency_cm-1": 163, "symmetry": "A2u (∥ c)", "relative_intensity": 34, "raman_active": false, "kinetic_energy": "La 46%, Ga 31%, O 23%"}, {"frequency_cm-1": 250, "symmetry": "Eu (⊥ c)", "relative_intensity": 64, "raman_active": false, "kinetic_energy": "O 58%, Ga 41%"}, {"frequency_cm-1": 266, "symmetry": "A1g", "relative_intensity": null, "raman_active": true, "kinetic_energy": "O 100%"}, {"frequency_cm-1": 290, "symmetry": "A2u (∥ c)", "relative_intensity": 100, "raman_active": false, "kinetic_energy": "O 62%, Ga 38%"}, {"frequency_cm-1": 291, "symmetry": "Eu (⊥ c)", "relative_intensity": 6, "raman_active": false, "kinetic_energy": "Ga 63%, O 36%"}, {"frequency_cm-1": 299, "symmetry": "Eu (⊥ c)", "relative_intensity": 82, "raman_active": false, "kinetic_energy": "O 56%, Ga 44%"}, {"frequency_cm-1": 302, "symmetry": "A1u", "relative_intensity": null, "raman_active": false, "kinetic_energy": "Ga 100%"}, {"frequency_cm-1": 333, "symmetry": "B1u", "relative_intensity": null, "raman_active": false, "kinetic_energy": "O 100%"}, {"frequency_cm-1": 412, "symmetry": "Eg", "relative_intensity": null, "raman_active": true, "kinetic_energy": "O 99%"}, {"frequency_cm-1": 418, "symmetry": "B1g", "relative_intensity": null, "raman_active": true, "kinetic_energy": "O 100%", "motion": "stretches Ga–O"}, {"frequency_cm-1": 419, "symmetry": "A2g", "relative_intensity": null, "raman_active": false, "kinetic_energy": "O 100%", "motion": "stretches Ga–O"}, {"frequency_cm-1": 438, "symmetry": "B2g", "relative_intensity": null, "raman_active": true, "kinetic_energy": "O 100%"}, {"frequency_cm-1": 589, "symmetry": "Eu (⊥ c)", "relative_intensity": 27, "raman_active": false, "kinetic_energy": "O 97%", "motion": "stretches Ga–O"}, {"frequency_cm-1": 615, "symmetry": "A2u (∥ c)", "relative_intensity": 14, "raman_active": false, "kinetic_energy": "O 96%", "motion": "stretches Ga–O"}, {"frequency_cm-1": 731, "symmetry": "A2g", "relative_intensity": null, "raman_active": false, "kinetic_energy": "O 100%", "motion": "stretches Ga–O"}]}}, "structure": {"cell": {"a": 5.471, "c": 7.847}, "sites": [["La", "4b", 0, 0.5, 0.25], ["Ga", "4c", 0, 0, 0], ["O", "4a", 0, 0, 0.25], ["O", "8h", 0.1996, 0.6996, 0]], "relaxed_in": "r²SCAN", "starting_structure": "a calculated one from the Open Quantum Materials Database"}, "ground_state": {"method": "r²SCAN", "program": "dft", "energy_above_hull_meV_per_atom": 6, "magnetic_order": "none"}, "notes_on_the_results": {"notes": ["By symmetry, the optical modes are A1g + B1g + 2B2g + 3Eg, seen in Raman spectra alone; 3A2u + 5Eu, seen in infrared spectra alone; and A1u + 2A2g + B1u, seen in neither.", "The second strongest line, at 299 cm⁻¹, is 82% as strong as the strongest, so a small error could make them change places. No line or strength counts as a value, since the structure is unstable.", "The Born charges, as means over directions and each element's atoms, are 4.34 for La, 3.31 for Ga and −2.55 for O.", "An imaginary frequency means that in r²SCAN the crystal would distort along that vibration. Moving the atoms along the vibration at 94i cm⁻¹ would lower the space group to C2/c or C2/m, or further, depending on how its components are combined.", "The remaining notes are on the crystal's structure and ground state.", "The crystal lies 6 meV per atom above another structure of this formula, a measured one (COD 1526869) in space group Pnma."]}, "run_times": {"this_property": ["r²SCAN DFPT Γ-point phonons, permittivity and Born charges with their ground state (10 atoms, 75 k-points, further k-points of its own for the field's response): 15 s on 16 vCPUs (AMD EPYC)."]}}